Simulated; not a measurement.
{"formula": "CeRhAl", "space_group": "Pnma", "property": "dilute substitutional solute", "of": {"solute": "Y"}, "method": {"name": "r²SCAN supercell, relaxed in a fixed cell and corrected for its strain", "program": "dft", "known_error": "In pure non-magnetic metals, plain r²SCAN missed 22 measured heats of solution by 0.13 eV on average and up to 0.5, 32 changes of volume by 0.6 Å³ and up to 3.8, with transition metals' the worst, and 18 bindings with a vacancy by 0.07 eV and up to 0.2, and all three heats at saturation were 0.3 to 0.7 eV too high; no compound was checked; no magnet was checked in this functional."}, "notes": ["One atom of Y took the place of one of Ce or Al or Rh in a ferromagnetic supercell of 96 atoms that repeats every 11.1 Å, and the atoms were relaxed in the fixed cell. Each of five unlike sites was calculated.", "An element's sites are numbered in the order in which the structure lists them.", "The remaining notes are on the crystal's structure and ground state.", "r²SCAN leaves the 4f electron of trivalent Ce at the Fermi level, which can make an insulator a metal. A partly filled 4f shell has several states in r²SCAN, and a calculation can end in one that is up to 0.1 eV per atom above the lowest.", "r²SCAN can give a metal moments that are too large, or that the real one lacks, and can choose the wrong order."], "caution": "Some of these results are doubtful; see the notes after them.", "structure": {"cell": {"a": 7.108, "b": 4.236, "c": 15.767}, "sites": [["Ce", "4c", 0.026, 0.25, 0.2201], ["Ce", "4c", 0.1536, 0.25, 0.4403], ["Rh", "4c", 0.2114, 0.25, 0.0777], ["Rh", "4c", 0.2664, 0.25, 0.8174], ["Al", "4c", 0.0069, 0.25, 0.9392], ["Al", "4c", 0.1481, 0.25, 0.6499]], "relaxed_in": "r²SCAN", "starting_structure": "a calculated one from the Materials Project"}, "values": {"heat_of_solution_from_its_element_eV": null, "heat_of_solution_at_saturation_eV": null, "change_of_volume_Å3_per_solute_atom": null}, "ground_state": {"method": "r²SCAN", "program": "dft", "energy_above_hull_meV_per_atom": 0, "magnetic_order": "ferromagnetic", "kind_of_order_is_decided_in_this_method": false}, "notes_on_the_results": {"notes": ["Those differ slightly, which adds to the error of any difference between the runs, and can by itself fail a check.", "With the Y on Rh1, which might be the cheapest site, the cell gave no energy. The calculation didn't finish. So the numbers below are only as calculated, and none counts as a value.", "Its heat of solution on Ce2 is −0.52 eV, counted from hcp Y (space group P6_3/mmc, ferromagnetic in r²SCAN, unlike the real metal; the moments lower that metal by about 40 meV per Y atom), so dissolving it gives off heat. That is for the growth of the host that favours the solute most, with a chemical potential, counted from the element at 0 K, of −0.31 eV for Ce, in equilibrium with solid RhAl from the Materials Project. The heat would be −0.40 eV on Ce1, 0.25 eV on Al1, 0.34 eV on Al2 and 1.62 eV on Rh2, in the growth that favours each. So those differences needn't be site preferences. The Y prefers the site of Ce2 to that of Al1 by 0.77 eV where the host is grown poorest in Ce or Al, and the site of Ce2 to that of Al1 by 0.91 eV where it is poorest in Rh. At saturation the heat on Ce2 is 0.01 eV, with chemical potentials, counted from the elements at 0 K, of −0.35 eV for Y and −0.13 eV for Ce, in equilibrium with solid YRhAl (structure by analogy). That heat depends on how stable solid YRhAl really is, for which only a predicted structure was used. With little or no cost even then, it may dissolve far beyond the dilute limit, or form a compound that isn't listed.", "With the Y on Ce2, relaxing moves the nearest atoms: 5 Rh by 0.01 Å inwards on average; 6 Al by 0.03 Å inwards. The Y stays on the site, and as nearest neighbours has 5 Rh at 2.94 to 3.15 Å and 6 Al at 3.11 to 3.31 Å. By the cell's stress and the host's bulk modulus, each atom of Y would shrink the crystal by 2.7 Å³, or 14% of a mean atom's volume. The Y has next to no moment. It changes the crystal's net moment by −1.14 μB.", "On Ce1 the Y would change the volume by −1.8 Å³, and has 5 Rh at 2.73 to 3.07 Å and 4 Al at 3.16 to 3.26 Å. On Al1 it would change the volume by +13.5 Å³, and has 4 Rh at 2.73 to 2.83 Å and 3 Al at 3.00 to 3.07 Å. On Al2 it would change the volume by +15.9 Å³, and has 4 Rh at 2.78 to 2.86 Å, 1 Al at 3.12 Å and 2 Ce at 3.24 Å. On Rh2 it would change the volume by +17.8 Å³, ends 0.51 Å off the site, and has 3 Al at 2.85 to 3.09 Å and 6 Ce at 3.06 to 3.34 Å.", "No site between the atoms was calculated. Each cell that gave an energy was relaxed again after the Y had been pushed 0.3 Å off its place, so that no symmetry could hold it. That gained no more than 0.02 eV. A lower form may still have been missed. Zero-point motion and the entropy of vibrations are left out.", "The remaining notes are on the crystal's structure and ground state.", "The magnetic order is undecided, since the lowest states are too close to rank with confidence."]}, "run_times": {"this_property": ["Choice of a supercell: 1 s on 16 vCPUs (AMD EPYC).", "r²SCAN single point (24 atoms, 384 k-points, spin-polarised): 6.0 min on 4 vCPUs (Intel Xeon Platinum 8488C).", "r²SCAN single point, 2 runs (24 atoms, 384 k-points, spin-polarised): 1.8 to 2.7 min each on 16 vCPUs (Intel Xeon).", "r²SCAN single point, 5 runs (96 atoms, 96 k-points, spin-polarised): 17 to 31 min each on 32 vCPUs (Intel Xeon), summing to 2.1 h.", "r²SCAN relaxation in a fixed cell, 15 runs (96 atoms, 8 k-points, spin-polarised): from 4.3 min (4 steps) to 17 min (12 steps) on 16 vCPUs (Intel Xeon), summing to 2.0 h.", "r²SCAN relaxation in a fixed cell, with its SCF unconverged (96 atoms, 8 k-points, spin-polarised): 59 min on 16 vCPUs (Intel Xeon).", "r²SCAN relaxation in a fixed cell (96 atoms, 8 k-points, spin-polarised, 8 steps): 9.8 h on 32 vCPUs (Intel Xeon).", "r²SCAN single point, with its SCF unconverged, 2 runs (96 atoms, 96 k-points, spin-polarised): 5.7 to 7.2 h each on 32 vCPUs (Intel Xeon).", "r²SCAN single point, out of memory (96 atoms, 96 k-points, spin-polarised): 12 s on 32 vCPUs (Intel Xeon).", "Together these used 846 vCPU-hours.", "Its runs, timed or not, include those on the perfect crystal, but not any shared ones behind its elements' energies and its competing phases."]}}